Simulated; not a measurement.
{"formula": "Na2ReN3", "space_group": "Cmc2_1", "property": "spin–orbit splittings at the band edges", "method": {"name": "r²SCAN with spin–orbit coupling", "program": "dft", "known_error": "In our tests on 11 semiconductors with no atom heavier than tellurium, r²SCAN's split-off energies were typically 5% under the measured ones (in Carrier and Wei, arXiv:cond-mat/0403409), while its gaps are usually too narrow, and its spin splittings have had only one test against measurement (Sakano et al., arXiv:1205.3005)."}, "notes": ["The bands, and so the gap, were made self-consistent with spin–orbit coupling, with no atom moved.", "Coordinates of k are in the reciprocal axes of the conventional cell.", "The remaining notes are on the crystal's structure and ground state.", "The gap in r²SCAN is typically 20 to 30% too narrow, by our tests.", "With spin–orbit coupling a gap in r²SCAN is usually too narrow, so it needn't be nearer the real one than the gap without."], "values": {"r²SCAN_gap_without_the_coupling_eV": 1.94, "r²SCAN_gap_with_the_coupling_eV": 1.8, "valence_top_at": "near k = (0, 0.58, 0)", "conduction_bottom_at": "near k = (0, 0.14, 0)", "valence_spin_splitting_meV": 2, "conduction_spin_splitting_meV": 120, "conduction_spin_splitting_coefficient_α_eV_Å": 0.48}, "structure": {"cell": {"a": 10.823, "b": 6.408, "c": 5.517}, "sites": [["Na", "8b", 0.1639, 0.1622, 0], ["Re", "4a", 0, 0.3481, 0.4812], ["N", "4a", 0, 0.3941, 0.1427], ["N", "8b", 0.1316, 0.2027, 0.5554]], "relaxed_in": "r²SCAN", "starting_structure": "a calculated one from the Alexandria database"}, "ground_state": {"method": "r²SCAN", "program": "dft", "energy_above_hull_meV_per_atom": 26, "magnetic_order": "none"}, "notes_on_the_results": {"notes": ["Without the coupling, neither edge is a threefold level that lies clear of the other bands, so no split-off energy is given.", "Spins at the valence edge: the band's two branches lie 1.8 meV apart. The edge is a valley away from the k-points at which time reversal makes them meet, so it has no linear coefficient.", "Spins at the conduction edge: the band's two branches lie 118 meV apart. The edge lies 0.136 Å⁻¹ from Γ, where time reversal makes them meet, and 37 meV lower than the band there. Near Γ they part by 2αk, with a linear coefficient α of 0.48 eV Å along [0 1 0], 0.12 along [1 0 0], and next to nothing at right angles to both. The spins keep mostly to one axis, along [1 0 0]. Their component along it makes up 96% of their squared length, with each direction of k weighted by its splitting squared. Rashba's pattern makes up 69% of the spins' squared length, with the same weights."]}, "run_times": {"this_property": ["r²SCAN+SOC single point with band energies (12 atoms, 48 k-points, with a search for the band edges over many further k-points): 30 s on 16 vCPUs (Intel Xeon)."]}}